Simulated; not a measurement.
{"film": "amorphous In–Ga oxide (In:Ga = 3:1)", "defect": "none", "method": "Plane-wave PAW DFT in VASP 6.6.1, with the potentials In_d, Ga_d_GW, Zn, O and H, at 450 eV, in a periodic amorphous cell of about 72 metal atoms, made self-consistent at the one k-point (¼, ¼, ¼). Each run begins with a rough one in PBEsol, which in a charged cell gives a BRMIX warning, as it starts from neutral atoms. Every run is a single point at a structure that r²SCAN relaxed in our DFT code, in a cell that a learned potential had quenched. r²SCAN and LAK are meta-GGAs, and HSE06 is a screened hybrid. A shift is a core electron's binding energy, as XPS sees it, less its element's mean in the perfect cell. An initial-state shift has no hole, and is that of the depth of r²SCAN's 1s level, for the metals too. A shift with the hole comes from the cost in total energy of taking an electron from one atom's O 1s, In 3d, Ga 2p or Zn 2p shell and out of the cell, while the valence electrons relax, without spin, and the atoms and the other core electrons are held. That cost less the 1s level's depth is set against its mean over eight O, or two atoms of that metal, drawn at random from the perfect cell, and the difference is added to the initial-state shift. So a cell's drawn atoms of one element have the same mean shift in every method, and the methods' agreement on the metals is partly by construction. The crystals were relaxed in r²SCAN in VASP, and then run likewise. In, Ga and Zn count as bonded to O within 2.65, 2.35 and 2.5 Å, and to H within 2.45, 2.2 and 2.25, and H to O within 1.3.", "film's_making": "The film is modelled by 8 cubic, periodic and stoichiometric cells of 180 atoms, with no surface and no hydrogen of their own. A learned potential cooled each from a melt, at 10 K/ps from 1,900 to 700 K, at no pressure. r²SCAN relaxed the cells to zero pressure, though a cube keeps a shear stress of about 1 GPa, and aged them: it put a vacancy (neutral, and +2) or a proton at each O, or a hydride beside each metal atom, relaxed, undid that and relaxed again, and kept any form that was over 0.04 eV lower with no O–O or metal–metal bond. A wider search can still find lower ones. A sputtered or ALD film isn't made so, and its structure may differ.", "known_errors": "An initial-state shift can have the wrong sign beside a defect: in our first 450 or so defects, r²SCAN's hole added 0.4 to 1.0 eV at a hydroxyl, and took 0.3 to 1.0 eV from a metal with trapped electrons, 0.2 ± 0.1 from a hydride's metal and 0.1 ± 0.2 from an O beside a vacancy. Beside a charged defect that was alone, with no free carriers, the shifts would be roughly 0.2 eV higher for each positive charge and lower for each negative one, which can be 100% of them, and that isn't added. The few drawn atoms leave the zero of the shifts with a hole unsure by about 0.04 eV, or 8% of a shift of 0.5 eV. In five defects' cells, a cutoff of 600 eV or four k-points moved r²SCAN's shifts by at most 0.01 eV, or 2% of their mean size. Between gases, such shifts were within about 5% of those of PySCF with all electrons, though each metal had only two or three gases. No larger cell was tried, and no second code has repeated a film.", "lab_check": "Against hydroxyls' measured O 1s shifts in eight crystalline hydroxides and oxyhydroxides, r²SCAN's were 14% (0.16 eV) off on average, mostly too small, which passes our bar of 25%. LAK's and HSE06's were 12% off. In amorphous InGaZnO₄, ZnGa₂O₄ and ZnAl₂O₄, seven separations of O 1s from a metal's line, less the same in that metal's own oxide, were 92% (0.23 eV) off in r²SCAN, which misses that bar, though the sources themselves scatter by 0.1 to 0.3 eV. The shifts of metal–metal bonds in GaSe and InSe had the right sign and were 33% too small, but are too few for a test. No shift at a vacancy or a hydride was checked.", "series": "XPS shifts: perfect cells of amorphous In–Ga oxide (In:Ga = 3:1)", "cell": {"name": "cell 5", "atoms": "In54 Ga18 O108", "side_Å": 13.21, "film's_density_g/cm³": 6.51}, "atoms": [{"line": "In 3d of atom 13", "neighbours": "O at 2.10, 2.13, 2.21, 2.24, 2.26 and 2.28 Å; nearest metal In at 3.12 Å", "initial-state_shift_in_r²SCAN_eV": 0.04, "shift_with_the_hole_eV": {"r²SCAN": 0.06, "LAK": 0.07, "HSE06": 0.04}}, {"line": "In 3d of atom 46", "neighbours": "O at 2.07, 2.09, 2.15, 2.20 and 2.21 Å; nearest metal In at 3.28 Å", "initial-state_shift_in_r²SCAN_eV": 0.3, "shift_with_the_hole_eV": {"r²SCAN": 0.28, "LAK": 0.27, "HSE06": 0.3}}, {"line": "Ga 2p of atom 64", "neighbours": "O at 1.86, 1.93, 1.94, 1.97 and 2.01 Å; nearest metal Ga at 3.13 Å", "initial-state_shift_in_r²SCAN_eV": -0.35, "shift_with_the_hole_eV": {"r²SCAN": -0.35, "LAK": -0.36, "HSE06": -0.36}}, {"line": "Ga 2p of atom 65", "neighbours": "O at 1.87, 1.87, 1.94, 1.99 and 2.07 Å; nearest metal In at 3.20 Å", "initial-state_shift_in_r²SCAN_eV": 0.21, "shift_with_the_hole_eV": {"r²SCAN": 0.2, "LAK": 0.21, "HSE06": 0.22}}, {"line": "O 1s of atom 95", "neighbours_(and_how_many_O_each_metal_has)": "Ga at 1.88 Å (4 O), In at 2.17 Å (5 O), In at 2.19 Å (6 O), In at 2.29 Å (6 O)", "initial-state_shift_in_r²SCAN_eV": 0.55, "shift_with_the_hole_eV": {"r²SCAN": 0.59, "LAK": 0.59, "HSE06": 0.6}}, {"line": "O 1s of atom 98", "neighbours_(and_how_many_O_each_metal_has)": "Ga at 1.85 Å (4 O), In at 2.12 Å (5 O), In at 2.14 Å (7 O)", "initial-state_shift_in_r²SCAN_eV": -0.1, "shift_with_the_hole_eV": {"r²SCAN": 0.02, "LAK": 0.01, "HSE06": 0.01}}, {"line": "O 1s of atom 103", "neighbours_(and_how_many_O_each_metal_has)": "Ga at 1.93 Å (4 O), In at 2.11 Å (5 O), In at 2.21 Å (6 O), In at 2.24 Å (6 O)", "initial-state_shift_in_r²SCAN_eV": 0.73, "shift_with_the_hole_eV": {"r²SCAN": 0.75, "LAK": 0.76, "HSE06": 0.77}}, {"line": "O 1s of atom 111", "neighbours_(and_how_many_O_each_metal_has)": "In at 2.12 Å (5 O), In at 2.15 Å (5 O), In at 2.21 Å (5 O), In at 2.58 Å (7 O)", "initial-state_shift_in_r²SCAN_eV": -0.4, "shift_with_the_hole_eV": {"r²SCAN": -0.56, "LAK": -0.58, "HSE06": -0.58}}, {"line": "O 1s of atom 127", "neighbours_(and_how_many_O_each_metal_has)": "Ga at 1.84 Å (4 O), In at 2.16 Å (6 O), In at 2.18 Å (6 O), In at 2.52 Å (6 O)", "initial-state_shift_in_r²SCAN_eV": 0.47, "shift_with_the_hole_eV": {"r²SCAN": 0.53, "LAK": 0.54, "HSE06": 0.53}}, {"line": "O 1s of atom 135", "neighbours_(and_how_many_O_each_metal_has)": "In at 2.06 Å (6 O), In at 2.11 Å (6 O), In at 2.20 Å (6 O), In at 2.27 Å (5 O)", "initial-state_shift_in_r²SCAN_eV": 0.25, "shift_with_the_hole_eV": {"r²SCAN": 0.22, "LAK": 0.22, "HSE06": 0.23}}, {"line": "O 1s of atom 156", "neighbours_(and_how_many_O_each_metal_has)": "In at 2.05 Å (5 O), In at 2.08 Å (5 O), In at 2.12 Å (6 O)", "initial-state_shift_in_r²SCAN_eV": -0.28, "shift_with_the_hole_eV": {"r²SCAN": -0.26, "LAK": -0.24, "HSE06": -0.27}}, {"line": "O 1s of atom 160", "neighbours_(and_how_many_O_each_metal_has)": "Ga at 2.04 Å (5 O), In at 2.15 Å (6 O), In at 2.18 Å (6 O), In at 2.22 Å (6 O)", "initial-state_shift_in_r²SCAN_eV": 0.3, "shift_with_the_hole_eV": {"r²SCAN": 0.23, "LAK": 0.22, "HSE06": 0.24}}], "initial-state_shifts_of_all_its_atoms_in_r²SCAN_eV": {"In": {"atoms": 54, "standard_deviation": 0.26, "least": -0.7, "most": 0.55, "mean_by_neighbours,_where_three_or_more_have_them": {"the 16 with 5 O": 0.06, "the 34 with 6 O": -0.03, "the 3 with 7 O": -0.09}}, "Ga": {"atoms": 18, "standard_deviation": 0.25, "least": -0.59, "most": 0.28, "mean_by_neighbours,_where_three_or_more_have_them": {"the 9 with 4 O": 0.02, "the 7 with 5 O": -0.05}}, "O": {"atoms": 108, "standard_deviation": 0.36, "least": -0.96, "most": 0.95, "mean_by_neighbours,_where_three_or_more_have_them": {"the 19 with In2Ga": -0.2, "the 5 with In2Ga2": 0.25, "the 13 with In3": -0.43, "the 33 with In3Ga": 0.16, "the 27 with In4": 0.08, "the 9 with InGa2": 0.07}}}, "mean_binding_energy_of_O_1s_less_a_metal_line's,_less_the_same_in_its_crystalline_oxide_eV": {"In 3d, against In₂O₃": {"r²SCAN": -0.01, "LAK": -0.01, "HSE06": -0.02}, "Ga 2p, against β-Ga₂O₃": {"r²SCAN": -0.41, "LAK": -0.4, "HSE06": -0.39}}, "mean_seconds_for_one_hole_on_16_vCPUs,_with_the_last_two_starting_from_r²SCAN's_orbitals": {"the start in PBEsol": 283, "r²SCAN": 422, "LAK": 631, "HSE06": 2550}, "run_times": ["r²SCAN ground state, with core levels and field gradients, in VASP (180 atoms): 562 s on 16 vCPUs (AMD EPYC).", "single points with a core hole in r²SCAN, then LAK, then HSE06, in VASP, 12 runs (180 atoms): 3,235 to 4,455 s each on 16 vCPUs (AMD EPYC, Intel Xeon).", "LAK ground state, with core levels and field gradients, in VASP (180 atoms): 850 s on 16 vCPUs (Intel Xeon).", "HSE06 ground state, with core levels and field gradients, in VASP (180 atoms): 4,093 s on 16 vCPUs (AMD EPYC)."]}